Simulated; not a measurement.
{"formula": "Al2O3", "space_group": "C2/m", "property": "spin–orbit splittings at the band edges", "method": {"name": "r²SCAN with spin–orbit coupling", "program": "dft", "known_error": "In our tests on 11 semiconductors with no atom heavier than tellurium, r²SCAN's split-off energies were typically 5% under the measured ones (in Carrier and Wei, arXiv:cond-mat/0403409), while its gaps are usually too narrow, and its spin splittings have had only one test against measurement (Sakano et al., arXiv:1205.3005)."}, "notes": ["The bands, and so the gap, were made self-consistent with spin–orbit coupling, with no atom moved.", "The crystal has an inversion, which with time reversal keeps every level twofold, so no band's spins are split.", "The remaining notes are on the crystal's structure and ground state.", "A crystal with this formula and space group has been made, but this one began from another, predicted structure, and needn't have the same arrangement of atoms.", "The gap in r²SCAN is typically 20 to 30% too narrow, by our tests."], "values": {"r²SCAN_gap_without_the_coupling_eV": 5.52, "r²SCAN_gap_with_the_coupling_eV": 5.52, "valence_top_at": "Γ", "conduction_bottom_at": "Γ", "valence_spin_splitting_meV": 0, "valence_spin_splitting_coefficient_α_eV_Å": 0, "conduction_spin_splitting_meV": 0, "conduction_spin_splitting_coefficient_α_eV_Å": 0}, "measured": ["Measured: band gap 7.4 eV (θ)."], "structure": {"cell": {"a": 9.738, "b": 3.261, "c": 7.147, "beta": 104.64}, "sites": [["Al", "4i", 0.115, 0, 0.4313], ["Al", "4i", 0.238, 0, 0.8433], ["O", "4i", 0.0734, 0, 0.6664], ["O", "4i", 0.1923, 0, 0.0869], ["O", "4i", 0.3242, 0, 0.6234]], "relaxed_in": "r²SCAN", "starting_structure": "a calculated one from the Alexandria database"}, "ground_state": {"method": "r²SCAN", "program": "dft", "energy_above_hull_meV_per_atom": 88, "magnetic_order": "none"}, "notes_on_the_results": {"notes": ["Without the coupling, neither edge is a threefold level that lies clear of the other bands, so no split-off energy is given.", "The remaining notes are on the crystal's structure and ground state.", "The crystal lies 88 meV per atom above another structure of this formula, a measured one (COD 2300448) in space group R-3c."]}, "run_times": {"this_property": ["r²SCAN+SOC single point with band energies (10 atoms, 108 k-points, with a search for the band edges over many further k-points): 8 s on 16 vCPUs (AMD EPYC)."]}}